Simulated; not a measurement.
{"material": "amorphous Al₆₆Si₃₄ oxide", "family": "amorphous high-κ oxides", "design": {"base": "Al", "second": "Si", "second_percent": 34, "third": null, "third_percent": 0, "fourth": null, "fourth_percent": 0, "nitrogen": 0}, "nominal_atomic_percent": {"Al": 24.72, "O": 62.55, "Si": 12.73}, "method": "One cell of this glass, which learned potentials quenched from the melt and DFT then relaxed. One cell's values scatter about the glass's. Springs kept the hot anions from pairing. So fast a quench leaves more disorder than a real glass has, and the composition may really crystallise or unmix. VASP then calculated the cells in r²SCAN+rVV10 at one k-point, without spin. A cell counts as relaxed if no force is over 0.15 eV/Å. A learned potential proposes how the ions follow a strain or a field, and directions in which it slides are pinned. That can leave one cell's modulus a fifth too high. The moduli are Voigt's averages, an upper bound. Neighbours are counted within 1.32 times the cation's usual distance to its three nearest anions, and their means are over the cations. The mean bond length averages each kind of bond's median. The formation energy is from the elements' crystals and molecules, whose runs had their own cutoff and k-meshes, with no correction. The electrons' responses are plain r²SCAN's. The spectrum is of independent electrons on a finer mesh, with the empty bands raised by HSE06's shift. Tauc's line is fitted where α is 30,000 to 200,000 per cm, and no gap is given where it ends well below the cells' lowest transitions. The index is at 633 nm, from ε∞ in a finite field, with that spectrum's dispersion.", "check_against_measurements": {"summary": "Against measurements on dense films and bulk glasses of oxides and oxynitrides, this method's mean error, and its root-mean-square error in a change, were: density 1% low and 5% (45 cases); Young's modulus 18% low and 21% (29 cases); index 1% high and 3% (34 cases); dielectric constant κ 3% low and 37% (76 cases); Tauc gap 13% low and 23% (31 cases, and 1 with no value). Over amorphous materials of all sorts, they were 1% high and 2% for 50 bond lengths, and 1% high and 13% for 53 coordination numbers. No formation energy or thermal conductivity was compared.", "properties": {"density": {"bar": "met", "least_change_taken_as_resolved": "12%"}, "Young's modulus": {"bar": "missed, with an error in a change of 21% (23% among films), against a bar of 11% and 64% for predicting no change", "least_change_taken_as_resolved": "26%"}, "refractive index": {"bar": "missed, with an error in a change of 4.1% among films, against a bar of 3.5% and 19% for predicting no change", "least_change_taken_as_resolved": "7%"}, "dielectric constant κ": {"bar": "missed, with an error in a change of 37% (45% among films), against a bar of 15% and 90% for predicting no change", "least_change_taken_as_resolved": "57%"}, "Tauc gap": {"bar": "missed, with an error in a change of 23%, against a bar of 9% and 39% for predicting no change", "least_change_taken_as_resolved": "26%"}, "mean bond length": {"bar": "missed, with an error in a change of 2.7% among films, against a bar of 2% and 22% for predicting no change", "least_change_taken_as_resolved": "4%"}, "mean coordination number": {"bar": "missed, with an error in a change of 13% (15% among films), against a bar of 10% and 69% for predicting no change", "least_change_taken_as_resolved": "17%"}}}, "atoms_in_the_cell": {"Al": 24, "O": 62, "Si": 13}, "density_g_per_cm3": 2.834, "youngs_modulus_gpa": 119.551, "mean_coordination": 4.324, "mean_bond_length_angstrom": 1.751, "formation_energy_ev_per_atom": -3.084, "static_dielectric_constant": 6.63, "refractive_index": 1.606, "tauc_gap_ev": 5.793, "bulk_modulus_gpa": 84.731, "shear_modulus_gpa": 47.259, "electronic_dielectric_constant": 2.546, "hse06_gap_between_levels_at_gamma_ev": 5.423, "failures": [], "structure_from_the_learned_potential": {"cubic_cell_side_angstrom": 10.572, "positions_angstrom": {"Al": [[7.627, 6.123, 0.195], [1.222, 2.803, 5.737], [8.977, 9.115, 0.218], [4.131, 10.157, 9.278], [5.831, 7.576, 2.566], [0.77, 9.735, 1.281], [9.736, 0.969, 4.577], [1.573, 3.674, 8.435], [6.193, 3.989, 6.81], [1.102, 9.13, 8.84], [3.467, 8.515, 6.476], [7.057, 0.242, 2.404], [5.95, 9.234, 6.95], [1.796, 1.287, 2.807], [4.066, 3.448, 4.559], [3.054, 6.572, 8.459], [10.114, 10.04, 6.759], [9.495, 7.261, 8.644], [1.776, 1.209, 8.584], [5.166, 6.37, 5.552], [6.11, 5.041, 2.841], [7.704, 1.667, 7.181], [4.787, 2.516, 1.677], [10.341, 6.637, 4.331]], "O": [[4.378, 9.67, 7.61], [10.489, 9.735, 10.21], [6.542, 5.819, 6.757], [6.455, 1.574, 1.263], [7.527, 4.177, 3.13], [6.739, 5.789, 9.361], [8.509, 7.583, 10.149], [4.859, 3.802, 2.96], [9.689, 8.86, 1.862], [0.673, 1.034, 1.343], [8.918, 5.125, 0.745], [7.536, 1.195, 8.909], [1.534, 10.097, 2.946], [0.968, 7.749, 3.758], [8.649, 10.55, 3.435], [9.973, 5.097, 3.261], [2.373, 4.077, 5.058], [6.459, 0.237, 6.355], [8.032, 3.488, 7.471], [4.201, 7.742, 2.062], [6.919, 8.168, 7.952], [9.289, 5.754, 7.91], [9.832, 8.639, 7.692], [2.576, 9.377, 5.281], [6.708, 2.507, 5.805], [0.689, 6.014, 5.663], [3.325, 1.832, 2.332], [0.262, 3.444, 1.384], [8.801, 4.932, 5.416], [6.081, 0.754, 3.728], [0.872, 10.533, 7.694], [5.778, 6.422, 3.891], [4.911, 1.096, 9.596], [2.397, 5.146, 7.536], [0.001, 9.888, 5.028], [0.528, 7.329, 9.504], [7.059, 8.89, 2.651], [9.21, 2.578, 4.186], [2.005, 8.61, 0.848], [1.094, 4.82, 9.676], [4.965, 4.539, 5.563], [0.489, 2.219, 9.45], [3.313, 6.637, 5.645], [4.277, 1.837, 5.193], [4.503, 8.805, 10.313], [2.411, 10.392, 9.486], [8.902, 7.685, 4.168], [7.737, 10.3, 0.594], [2.916, 6.605, 10.302], [5.281, 3.327, 8.128], [4.886, 3.428, 0.213], [0.071, 3.698, 6.856], [1.965, 2.287, 7.181], [0.764, 6.069, 1.359], [8.891, 2.026, 0.418], [9.102, 0.867, 6.327], [0.952, 1.724, 4.354], [5.184, 8.183, 5.774], [6.513, 6.265, 1.551], [2.306, 8.046, 7.841], [2.898, 2.688, 9.282], [4.673, 6.782, 8.076]], "Si": [[2.175, 5.53, 5.927], [10.501, 2.183, 0.396], [8.794, 4.079, 4.038], [10.22, 4.914, 1.601], [4.534, 2.678, 9.392], [1.362, 9.187, 4.302], [1.269, 6.205, 10.41], [8.679, 8.892, 3.168], [6.279, 6.68, 8.139], [5.783, 1.27, 5.21], [7.536, 1.251, 10.51], [9.213, 4.493, 6.964], [3.472, 8.034, 0.678]]}}, "structure_relaxed_by_dft": {"cubic_cell_side_angstrom": 10.55, "positions_angstrom": {"Al": [[7.615, 6.109, 0.198], [1.22, 2.792, 5.719], [8.954, 9.099, 0.214], [4.131, 10.138, 9.266], [5.813, 7.567, 2.572], [0.767, 9.713, 1.27], [9.718, 0.968, 4.56], [1.563, 3.666, 8.412], [6.182, 3.982, 6.789], [1.104, 9.111, 8.821], [3.47, 8.493, 6.464], [7.033, 0.244, 2.396], [5.951, 9.216, 6.941], [1.796, 1.277, 2.789], [4.047, 3.453, 4.552], [3.049, 6.553, 8.444], [10.097, 10.014, 6.738], [9.483, 7.243, 8.629], [1.779, 1.206, 8.564], [5.161, 6.357, 5.543], [6.087, 5.032, 2.824], [7.684, 1.657, 7.154], [4.781, 2.512, 1.663], [10.31, 6.626, 4.338]], "O": [[4.38, 9.654, 7.599], [10.465, 9.717, 10.181], [6.539, 5.806, 6.739], [6.435, 1.581, 1.259], [7.5, 4.165, 3.128], [6.725, 5.761, 9.348], [8.496, 7.562, 10.128], [4.835, 3.793, 2.955], [9.669, 8.846, 1.857], [0.661, 1.022, 1.338], [8.906, 5.117, 0.748], [7.511, 1.187, 8.879], [1.538, 10.069, 2.929], [0.967, 7.72, 3.746], [8.629, 10.543, 3.422], [9.947, 5.094, 3.263], [2.354, 4.08, 5.036], [6.446, 0.241, 6.336], [8.011, 3.471, 7.448], [4.181, 7.727, 2.073], [6.912, 8.15, 7.946], [9.263, 5.732, 7.919], [9.814, 8.61, 7.666], [2.584, 9.357, 5.266], [6.687, 2.506, 5.777], [0.676, 6.022, 5.678], [3.323, 1.8, 2.285], [0.268, 3.431, 1.396], [8.783, 4.938, 5.415], [6.048, 0.743, 3.712], [0.873, 10.512, 7.673], [5.764, 6.403, 3.883], [4.906, 1.098, 9.597], [2.397, 5.13, 7.52], [0.002, 9.861, 5.006], [0.534, 7.318, 9.485], [7.042, 8.875, 2.649], [9.211, 2.587, 4.198], [1.992, 8.582, 0.83], [1.093, 4.811, 9.659], [4.941, 4.534, 5.564], [0.487, 2.218, 9.425], [3.309, 6.634, 5.643], [4.246, 1.839, 5.181], [4.504, 8.786, 10.296], [2.412, 10.373, 9.473], [8.874, 7.669, 4.17], [7.713, 10.278, 0.594], [2.922, 6.585, 10.287], [5.274, 3.313, 8.103], [4.885, 3.446, 0.211], [0.079, 3.69, 6.848], [1.973, 2.281, 7.16], [0.776, 6.056, 1.37], [8.865, 2.029, 0.414], [9.085, 0.862, 6.306], [0.958, 1.713, 4.336], [5.188, 8.169, 5.763], [6.5, 6.262, 1.547], [2.311, 8.032, 7.832], [2.892, 2.692, 9.265], [4.667, 6.76, 8.056]], "Si": [[2.165, 5.526, 5.916], [10.476, 2.178, 0.394], [8.769, 4.079, 4.038], [10.207, 4.903, 1.609], [4.526, 2.682, 9.374], [1.368, 9.16, 4.286], [1.271, 6.195, 10.397], [8.66, 8.88, 3.167], [6.274, 6.658, 8.126], [5.755, 1.269, 5.192], [7.509, 1.252, 10.481], [9.196, 4.48, 6.959], [3.465, 8.012, 0.679]]}}, "run_times": ["melt and quench on the learned potential PET-MAD-S 1.6 (with VASP's single points, to correct its pressure), 4 runs (96 to 104 atoms): 2,760 to 6,846 s each on 4 vCPUs (AMD EPYC, Intel Xeon).", "r²SCAN+rVV10 relaxation in VASP, 6 runs (96 to 104 atoms): 166 to 361 s each on 16 vCPUs (AMD EPYC, Intel Xeon).", "r²SCAN response to a field in VASP, 4 runs (96 to 104 atoms): 445 to 1,262 s each on 16 vCPUs (AMD EPYC, Intel Xeon).", "r²SCAN+rVV10 force constants in VASP, 4 runs (96 to 104 atoms): 507 to 585 s each on 16 vCPUs (AMD EPYC).", "r²SCAN+rVV10 elastic constants in VASP, 6 runs (96 to 104 atoms): 587 to 1,052 s each on 16 vCPUs (AMD EPYC, Intel Xeon).", "HSE06 levels in VASP, 4 runs (96 to 104 atoms): 91 to 320 s each on 16 vCPUs (AMD EPYC, Intel Xeon).", "r²SCAN optical spectrum in VASP, 4 runs (96 to 104 atoms): 332 to 677 s each on 16 vCPUs (AMD EPYC).", "melt and quench on the learned potential PET-MAD-S 1.6, 2 runs (96 atoms): 2,805 to 2,963 s each on 4 vCPUs (Intel Xeon)."]}